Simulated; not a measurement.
{"formula": "C32H24N2O8Rh2", "space_group": "C2/m", "property": "surface energy and band edges", "of": {"face": "(1 1 -1)", "terminations": ["half a plane of H, with NH (out of CNH) at 0.61 Å, H at 0.72 Å, half a plane of H at 0.94 Å, 3 C at 1.10 Å, H (out of CH2) at 1.44 Å, C at 1.58 Å, CH (out of CH2) at 1.90 Å, 2 C (out of 3 C) at 2.20 Å, half a plane of H at 2.42 Å, CNH2 at 2.71 Å, C at 2.92 Å, C at 3.05 Å, C at 3.19 Å, half a plane of H at 3.35 Å and OH at 3.45 Å beneath it as cut", "half a plane of H, with half a plane of H at 0.94 Å, C (out of 3 C) at 1.04 Å, H (out of CH2) at 1.44 Å, C at 1.58 Å, CH (out of CH2) at 1.90 Å, half a plane of H at 2.42 Å, C (out of CNH2) at 2.80 Å, C at 2.92 Å, C at 3.05 Å, C at 3.19 Å, half a plane of H at 3.35 Å and OH at 3.45 Å beneath it as cut"]}, "method": {"name": "r²SCAN+rVV10 on a slab", "program": "dft"}, "notes": ["The cut isn't flat, but goes round some atoms.", "The cut breaks 0.9 N–Rh (2.17 Å) bonds per nm², for the two new faces together.", "The slab's two sides differ, so its energy and stress are their means, and any pair of numbers is in the order of the terminations.", "The slab is bare and stoichiometric. A learned potential (PET-OMat) chose its cut and starting positions, from which r²SCAN+rVV10 relaxed it, with its middle held.", "The remaining notes are on the crystal's structure and ground state.", "In our tests on compounds of Rh, Ir, Pd, Pt or Au with oxygen or a halogen, the gap in r²SCAN+rVV10 was typically 30 to 50% narrower than HSE06's, which may itself be too wide."], "caution": "Some of these results are doubtful; see the notes after them.", "values": {"mean_surface_energy_J_per_m2": null, "ionisation_energy_eV": null, "electron_affinity_eV": null}, "structure": {"cell": {"a": 16.871, "b": 9.508, "c": 11.968, "beta": 125.39}, "sites": [["N", "4g", 0, 0.1456, 0], ["H", "4i", 0.0581, 0, 0.2996], ["H", "4i", 0.3211, 0, 0.2232], ["H", "8j", 0.0321, 0.2257, 0.7679], ["H", "8j", 0.1197, 0.275, 0.4251], ["H", "8j", 0.1488, 0.133, 0.1434], ["H", "8j", 0.1607, 0.2741, 0.6597], ["H", "8j", 0.2104, 0.2248, 0.8835], ["Rh", "4g", 0, 0.374, 0], ["C", "4i", 0.0203, 0, 0.754], ["C", "4i", 0.2207, 0, 0.8867], ["C", "4i", 0.3254, 0, 0.9423], ["C", "4i", 0.3378, 0, 0.3256], ["C", "4i", 0.3849, 0, 0.5905], ["C", "4i", 0.4194, 0, 0.7362], ["C", "8j", 0.0825, 0.0727, 0.0795], ["C", "8j", 0.0705, 0.127, 0.7898], ["C", "8j", 0.1286, 0.373, 0.4771], ["C", "8j", 0.1518, 0.3732, 0.6089], ["C", "8j", 0.1704, 0.1269, 0.8561], ["O", "8j", 0.0654, 0.3813, 0.2059], ["O", "8j", 0.134, 0.3811, 0.0379]], "relaxed_in": "r²SCAN+rVV10", "starting_structure": "a measured one from the Crystallography Open Database", "slab": {"atoms": 136, "thickness_A": 14.8, "surface_cell": {"a": 9.68, "b": 10.96, "gamma": 84.6}}}, "ground_state": {"method": "r²SCAN+rVV10", "program": "dft", "energy_above_hull_meV_per_atom": 210, "magnetic_order": "none"}, "notes_on_the_results": {"notes": ["More than 3.5 Å below the face, neighbouring atoms move 0.5 Å against each other as the slab relaxes, so it may no longer be a piece of this crystal. So its figures are unreliable, and none is given as a value.", "The remaining notes are on the crystal's structure and ground state.", "Its volume ends 6% smaller than in the measured structure from which it began. The calculation leaves out thermal and zero-point expansion."], "on_the_method": {"known_error": "None applies, since it gives no value."}}, "run_times": {"this_property": ["The learned potential PET-OMat, first guess at the structure, which DFT may not use (68 atoms): 22 s on 4 vCPUs (AMD EPYC).", "The learned potential PET-OMat, screening and relaxations of candidate slabs, 6 runs: from 8 s (at most 128 atoms) to 17 min (at most 200 atoms, 6 faces) on 16 vCPUs (AMD EPYC), summing to 31 min.", "r²SCAN+rVV10 relaxation in a fixed cell, 5 runs (4 k-points, cell with vacuum): from 50 s (136 atoms, 7 steps) to 6.0 min (204 atoms, 9 steps) on 16 vCPUs (Intel Xeon), summing to 16 min.", "r²SCAN+rVV10 single point, 11 runs: from 10 s (68 atoms, 24 k-points) to 66 s (204 atoms, 6 k-points, cell with vacuum) on 16 vCPUs, summing to 6.1 min.", "r²SCAN+rVV10 single point with band energies, 3 runs: from 10 s (68 atoms, 16 k-points, bands at 1 k-point) to 5.4 min (204 atoms, 6 k-points, bands at 14 k-points, cell with vacuum) on 16 vCPUs, summing to 7.3 min.", "HSE06 single point with band energies (68 atoms, 16 k-points, bands at 3 k-points): 90 s on 32 vCPUs (Intel Xeon).", "HSE06 single point (136 atoms, 4 k-points, cell with vacuum): 1.8 min on 16 vCPUs (AMD EPYC).", "Together these used 17 vCPU-hours.", "These runs were for 3 cuts of its faces together."]}}